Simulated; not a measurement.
{"series": "Capture at the levels of B_Ga–v_As in zinc-blende GaAs", "what_changes": "the charge", "about": "These values are gathered from the members' own records, and the series may have further members that aren't given here. A pair of members is compared in the methods that have both. The methods disagree on it if two put it in opposite orders, each by more than any stated margin, and it's otherwise too close to tell if one is within that margin. Signs are counted likewise. A percentage is null where the mean size is within the margin. Agreement between methods doesn't show that they're right.", "quantities": [{"quantity": "the level above the valence band, in eV", "methods_and_checks": ["DFT, in supercells of 120 to 224 sites, with the screened hybrid HSE06, r²SCAN with 1/ε∞ of exact exchange (DD-r²SCAN), the middle-range hybrid HISS and plain r²SCAN. Each has its own band edges and its own curves, along the line between the two charges' minima. A small v is a vacancy. HSE06's levels passed their lab check, missing 55 measured ones, mostly in Si, Ge and GaN, by 0.13 eV on average (10% of the gap), while HISS's and r²SCAN's failed it. HSE06's differences within a host missed by 0.14 eV, nearly their own mean size, its only three in oxides were about 0.4 eV too shallow, and no gate oxide or silicon nitride was checked."], "members": [{"member": "(+3/+2)", "note": "+2 is never the stable charge. Its own record has further notes.", "DD-r²SCAN": 0.28, "HISS": 0.54, "r²SCAN": 0.05}, {"member": "(+1/0)", "note": "Its own record has further notes.", "HSE06": 1.01, "DD-r²SCAN": 0.95, "HISS": 1.15, "r²SCAN": 0.77}, {"member": "(0/-1)", "note": "Its own record has further notes. The search for starts, in HSE06 or r²SCAN, met a state well under its own lowest B_Ga–v_As(-1), at this charge or another, in which the host had rearranged further or another defect had formed. That state wasn't taken as a start.", "HSE06": 0.92, "DD-r²SCAN": 0.93, "r²SCAN": 0.69}]}, {"quantity": "the mean of the two charges' relaxation energies, in eV", "methods_and_checks": ["DFT, in supercells of 120 to 224 sites, with the screened hybrid HSE06, r²SCAN with 1/ε∞ of exact exchange (DD-r²SCAN), the middle-range hybrid HISS and plain r²SCAN. Each has its own band edges and its own curves, along the line between the two charges' minima. A small v is a vacancy. These missed their lab check: 20 in HSE06, mostly in GaN, were too large by 0.17 eV on average (53% of their mean), as an offset and not a factor, though changes within a host were good to 28%."], "members": [{"member": "(+3/+2)", "note": "+2 is never the stable charge. Its own record has further notes."}, {"member": "(+1/0)", "note": "Its own record has further notes."}, {"member": "(0/-1)", "note": "Its own record has further notes."}]}, {"quantity": "the classical barrier to capturing an electron, in eV, where the level is in the gap and the curves give one under 2.5", "methods_and_checks": ["DFT, in supercells of 120 to 224 sites, with the screened hybrid HSE06, r²SCAN with 1/ε∞ of exact exchange (DD-r²SCAN), the middle-range hybrid HISS and plain r²SCAN. Each has its own band edges and its own curves, along the line between the two charges' minima. A small v is a vacancy. These missed their lab check: half of 16 in HSE06 were 0.12 to 2.3 eV where the measured activation energy is under 0.09, so a high one doesn't show that the real capture is slow."], "members": [{"member": "(+3/+2)", "note": "+2 is never the stable charge. Its own record has further notes. HSE06's is not found, as the level stops moving."}, {"member": "(+1/0)", "note": "Its own record has further notes.", "r²SCAN": 0.01}, {"member": "(0/-1)", "note": "Its own record has further notes.", "HSE06": 0.01, "DD-r²SCAN": 0.01, "HISS": 0.0, "r²SCAN": 0.04}]}, {"quantity": "the classical barrier to capturing a hole, in eV, where the level is in the gap and the curves give one under 2.5", "methods_and_checks": ["DFT, in supercells of 120 to 224 sites, with the screened hybrid HSE06, r²SCAN with 1/ε∞ of exact exchange (DD-r²SCAN), the middle-range hybrid HISS and plain r²SCAN. Each has its own band edges and its own curves, along the line between the two charges' minima. A small v is a vacancy. These missed their lab check: half of 16 in HSE06 were 0.12 to 2.3 eV where the measured activation energy is under 0.09, so a high one doesn't show that the real capture is slow."], "members": [{"member": "(+3/+2)", "note": "+2 is never the stable charge. Its own record has further notes.", "HSE06": 0.01, "DD-r²SCAN": 0.01, "HISS": 0.0, "r²SCAN": 0.06}, {"member": "(+1/0)", "note": "Its own record has further notes. HSE06's, DD-r²SCAN's, HISS's and r²SCAN's rest on an extended curve."}, {"member": "(0/-1)", "note": "Its own record has further notes. r²SCAN's rests on an extended curve. In DD-r²SCAN and HISS the carrier moves to other atoms on the way to the valence band, and the curves follow it."}]}]}